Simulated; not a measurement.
{"formula": "Pd", "space_group": "P6_3/mmc", "property": "plasma frequency and Fermi velocity", "method": {"name": "r²SCAN", "program": "The DFT code and BoltzTraP2 26.3.1", "known_error": "In our tests on 28 metals, its plasma frequencies missed the measured ones by 13% in the median and were mostly too high, most of all in the magnets Fe and FeSn, at 1.7 and 2.6 times the measured."}, "notes": ["BoltzTraP2 interpolated the bands from 2802 irreducible k-points. The sums over the Fermi surface are at 300 K, without spin–orbit coupling. The plasma frequency is Drude's, unscreened. All electrons are taken to have one mean free path λ, which isn't calculated. Correlations that make electrons heavier are left out.", "These are the figures of the magnetic order that is given, and can change much with that order."], "caution": "The crystal's structure or ground state is in some doubt; see the notes after the results.", "structure": {"cell": {"a": 2.749, "c": 4.594}, "sites": [["Pd", "2c", "1/3", "2/3", 0.25]], "relaxed_in": "r²SCAN", "starting_structure": "a calculated one from the Open Quantum Materials Database"}, "values": {"plasma_frequency_eV": 6.6, "rms_fermi_velocity_1e5_m_per_s": 4.25, "resistivity_times_mean_free_path_1e-16_ohm_m2": 6.07, "lowest_plasma_frequency_eV": 6.53, "highest_plasma_frequency_eV": 6.73, "resistivity_times_mean_free_path_along_best_axis_1e-16_ohm_m2": 5.96, "resistivity_times_mean_free_path_along_worst_axis_1e-16_ohm_m2": 6.3, "spin_polarisation_of_current_percent": -12}, "measured": ["Measured on Pd (Fm-3m): plasma energy 5.5 eV.", "Measured on Pd (Fm-3m): plasma energy 6.5 eV (crystalline, Drude range up to 0.16 eV, damping 0.16 eV, optical)."], "ground_state": {"method": "r²SCAN", "program": "dft", "energy_above_hull_meV_per_atom": 33, "magnetic_order": "ferromagnetic"}, "notes_on_the_results": {"notes": ["The plasma frequency is 6.53 eV in the ab plane and 6.73 along c, with a root mean square of 6.60.", "The resistivity times λ is 5.96 × 10⁻¹⁶ Ω m² in the ab plane and 6.30 along c, with a harmonic mean of 6.07.", "The mean plasma frequency is 4.39 eV for the majority spin and 4.93 eV for the minority spin, which add in squares. In these sums the two spins have 0.11 and 1.27 states per eV and atom, with root-mean-square velocities of 9.88 and 3.31 × 10⁵ m/s. With one relaxation time, the current's spin polarisation is 12%, in favour of the minority spin.", "The remaining notes are on the crystal's structure and ground state.", "The crystal's relaxation began in space group Cmcm with 2 atoms in the primitive cell, and ended within 0.03 Å of the higher symmetry of space group P6_3/mmc.", "Another structure of this formula, a measured one (COD 9008478) in space group Fm-3m, lies 33 meV per atom below the crystal.", "DFT often gives a metal weak moments that the real one lacks, so this one's may not be real."]}, "run_times": {"this_property": ["r²SCAN single point with band energies, 3 runs (2 atoms, 6,912 k-points, spin-polarised): from 32 s to 37 s (both of those: bands at 320 k-points) on 4 vCPUs (AMD EPYC), summing to 1.7 min.", "r²SCAN single point with band energies, 3 runs (2 atoms, 6,912 k-points, spin-polarised): from 11 s to 13 s (both of those: bands at 1,401 k-points) on 16 vCPUs (AMD EPYC), summing to 37 s.", "BoltzTraP2, band interpolation and Boltzmann transport, 3 runs (2 atoms, 11 bands): from 21 s (406 irreducible k-points) to 61 s (2,802 irreducible k-points) on 4 vCPUs (AMD EPYC), summing to 1.9 min.", "Together these used 24 vCPU-minutes."]}}